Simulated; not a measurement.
{"formula": "BaCaZnP2", "space_group": "Cmc2_1", "property": "point defect", "of": {"defect": "Li on Ca's site"}, "method": {"name": "HSE06 supercell at one k-point, with the atoms held where r²SCAN+rVV10 left them after a search in PBEsol, and corrected for its size", "program": "VASP 6.6.1, with our DFT code for the band gap and the permittivities, and pydefect 0.10.1 for the correction"}, "notes": ["Charges from +1 to −1 were calculated, in a supercell of 50 atoms whose images lie 10.9 Å apart. There, at one mean-value k-point, away from Γ, VASP relaxed ten defect structures with PBEsol, and then, with r²SCAN+rVV10, the best at each charge that the defect held. A relaxation stops, often at its first step in the second functional, once it is predicted to gain under 4 meV more in the first or 8 meV in the second, and that gain is counted. One that runs out of steps may have up to 50 meV left. The size correction (after Kumagai and Oba) uses a static permittivity of 15.6 to 18.4 by axis.", "Only the nearest neighbours are listed, so longer bonds may be left out.", "A shallow level's depth isn't the hybrid's own, since the model takes its mass and permittivity from the study in r²SCAN."], "caution": "Some of these results are doubtful; see the notes after them.", "values": {"host_band_gap_eV": 1.19, "stable_charges": [0, -1], "transition_levels": [{"charges": "0/-1", "above_valence_band_eV": 0.03, "below_conduction_band_eV": 1.17, "kind": "shallow acceptor"}]}, "structure": {"cell": {"a": 4.205, "b": 16.826, "c": 6.932}, "sites": [["Ba", "4a", 0, 0.2021, 0], ["Ca", "4a", 0, 0.0251, 0.2988], ["Zn", "4a", 0, 0.4114, 0.1404], ["P", "4a", 0, 0.1563, 0.5543], ["P", "4a", 0, 0.446, 0.5078]], "relaxed_in": "r²SCAN+rVV10", "starting_structure": "a calculated one from the Open Quantum Materials Database"}, "ground_state": {"method": "r²SCAN+rVV10", "program": "our DFT code", "energy_above_hull_meV_per_atom": 0, "magnetic_order": "none"}, "notes_on_the_results": {"notes": ["VASP then ran HSE06 on two of the defect's structures and on the perfect cell, with the atoms held. Those are the states that were stable in r²SCAN or might become so, and the hybrid hasn't tested any other charge. The valence-band top is the perfect cell's highest level, moved by r²SCAN's step from its k-point to the true top, and the gap of 1.2 eV is HSE06's by our DFT code.", "As the Fermi level rises through the gap, the defect's charge goes from 0 to −1. (0/−1) is shallow: no deeper state of its hole was found, and a hydrogen-like model with a calculated band mass of 0.6 free-electron masses binds it by roughly 0.028 eV. No positive state was found to be stable in the gap.", "Counting from the valence-band top, the study from r²SCAN+rVV10's energies, in the same gap, has (0/−1) shallow, about 0.028 eV from the valence-band top by a hydrogen-like model.", "At a charge of −1, it has 5 P at 2.68 to 3.11 Å and 4 Zn at 2.96 to 3.18 Å, where Ca had 5 P at 2.83 to 2.95 Å and 4 Zn at 3.05 to 3.34 Å.", "In HSE06 some of the charge is in a band at a charge of 0, so that state is left out.", "These further numbers aren't settled. A state at a charge of 0 isn't counted, since some of the charge is in a band. If it is counted, then by HSE06's own states, at 0 and −1, (0/−1) lies 0.13 eV above the valence-band top. The energy of so spread a hole depends on the cell. At its one k-point, the perfect crystal's highest filled level lies 0.11 eV below the valence-band top, and the hole gains up to 0.11 eV by exchange with itself.", "The remaining notes are on the crystal's structure and ground state.", "At its size, the gap in r²SCAN+rVV10 is typically 20 to 40% too narrow, by our tests, and can be under half the real one."], "on_the_method": {"known_error": "Only two deep acceptors' levels were checked, which were 0.06 and 0.13 eV deeper than measured."}}, "run_times": {"this_property": ["Our DFT code, r²SCAN single point, 2 runs (10 atoms): 11 s (48 k-points) and 21 s (162 k-points) on 4 vCPUs (AMD EPYC).", "Our DFT code, r²SCAN single point with band energies (10 atoms, 135 k-points, bands at 99 k-points): 15 s on 16 vCPUs (AMD EPYC).", "Our DFT code, r²SCAN single point with band energies (10 atoms, 135 k-points, bands at 8 k-points): 18 s on 4 vCPUs (AMD EPYC).", "Our DFT code, HSE06 single point (10 atoms, 80 k-points): 99 s on 16 vCPUs (AMD EPYC).", "Our DFT code, r²SCAN single point with band energies (10 atoms, 135 k-points, bands at 4 k-points): 17 s on 4 vCPUs (AMD EPYC).", "Our DFT code, r²SCAN DFPT Γ-point phonons, permittivity and Born charges with their ground state (10 atoms, 135 k-points, further k-points of its own for the field's response): 72 s on 16 vCPUs (AMD EPYC).", "pydefect, finite-size charge corrections, 10 runs: 2 to 3 s each on 4 vCPUs, summing to 21 s.", "Its runs, timed or not, include those on the perfect crystal, and the semilocal search for the defect's structures."]}}